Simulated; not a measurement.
{"formula": "RbSr3Br7", "space_group": "C2/m", "property": "spin–orbit splittings at the band edges", "method": {"name": "r²SCAN with spin–orbit coupling", "program": "dft", "known_error": "In our tests on 11 semiconductors with no atom heavier than tellurium, r²SCAN's split-off energies were typically 5% under the measured ones (in Carrier and Wei, arXiv:cond-mat/0403409), while its gaps are usually too narrow, and its spin splittings have had only one test against measurement (Sakano et al., arXiv:1205.3005)."}, "notes": ["The bands, and so the gap, were made self-consistent with spin–orbit coupling, with no atom moved.", "The crystal has an inversion, which with time reversal keeps every level twofold, so no band's spins are split.", "The remaining notes are on the crystal's structure and ground state.", "The gap of a halide in r²SCAN+rVV10 is typically 25 to 35% too narrow, by our tests."], "values": {"r²SCAN_gap_without_the_coupling_eV": 4.63, "r²SCAN_gap_with_the_coupling_eV": 4.58, "valence_top_at": "Γ", "conduction_bottom_at": "Γ", "valence_spin_splitting_meV": 0, "valence_spin_splitting_coefficient_α_eV_Å": 0, "conduction_spin_splitting_meV": 0, "conduction_spin_splitting_coefficient_α_eV_Å": 0}, "structure": {"cell": {"a": 9.608, "b": 11.177, "c": 7.527, "beta": 108.59}, "sites": [["Rb", "2a", 0, 0, 0], ["Sr", "2b", 0, 0.5, 0], ["Sr", "4h", 0, 0.271, 0.5], ["Br", "2c", 0, 0, 0.5], ["Br", "4i", 0.3476, 0, 0.2871], ["Br", "8j", 0.1756, 0.2924, 0.2244]], "relaxed_in": "r²SCAN+rVV10", "starting_structure": "a calculated one from the Alexandria database"}, "ground_state": {"method": "r²SCAN+rVV10", "program": "dft", "energy_above_hull_meV_per_atom": 58, "magnetic_order": "none"}, "notes_on_the_results": {"notes": ["Without the coupling, neither edge is a threefold level that lies clear of the other bands, so no split-off energy is given."]}, "run_times": {"this_property": ["r²SCAN single point, 2 runs (11 atoms): 9 s (3×3×3 k-mesh) and 17 s (96 k-points) on 4 vCPUs (Intel Xeon).", "r²SCAN single point with band energies (11 atoms, 3×3×3 k-mesh, bands at 47 k-points): 9 s on 16 vCPUs (Intel Xeon).", "r²SCAN single point with band energies (11 atoms, 3×3×3 k-mesh, bands at 15 k-points): 11 s on 4 vCPUs (Intel Xeon).", "r²SCAN+SOC single point with band energies (11 atoms, 3×3×3 k-mesh, with a search for the band edges over many further k-points): 7 s on 16 vCPUs (AMD EPYC).", "Together these used 6.7 vCPU-minutes."]}}